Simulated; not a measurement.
{"series": "Knocking O, kicked with any ligands of its own, off bare amorphous HfO₂, along the normal, after a modification (added HBr)", "what_changes": "the coverage, and with it the site", "about": "These values are gathered from the members' own records, and the series may have further members that aren't given here. A pair of members is compared in the methods that have both. The methods disagree on it if two put it in opposite orders, each by more than any stated margin, and it's otherwise too close to tell if one is within that margin. Signs are counted likewise. A percentage is null where the mean size is within the margin. Agreement between methods doesn't show that they're right.", "quantities": [{"quantity": "the least kick that takes it off, in eV", "methods_and_checks": ["Molecular dynamics in r²SCAN in VASP, on few k-points, with each threshold found to within 3%. Where surfaces are compared, each has one site, chosen for its few bonds to the host, and beside a foreign atom if any is. It needn't be the easiest site. A group's atoms all get the same velocity, and the threshold for a recoil of just one of them could be quite different. A sample was searched again in other functionals. Three thresholds in r²SCAN were checked against electron-beam damage. A threshold's largest part is the energy to free an atom, which was checked by 24 elements' cohesive energies, without zero-point or spin–orbit terms. In r²SCAN those are a mean of 0.36 eV (6%) off, and the differences between elements 0.51 eV (25%), of which 94% have the right sign. The three thresholds meet the marks that were set beforehand, and those differences miss theirs, of 20%. Neither check has a surface of this sort, so it's unchecked."], "members": [{"member": "none: O from atom 71, with 2 bonds to Hf", "r²SCAN": 10.2}, {"member": "1 in the cell, or 0.8 per nm²: OH from atom 90, with 2 bonds to Hf", "note": "After a weaker kick it comes back while moving fast sideways, and might then bounce off.", "r²SCAN": 8.34}, {"member": "6 in the cell, or 5.0 per nm²: H₂O from atom 90, with 1 bond to Hf", "note": "It probably has to squeeze past another atom. Its own record lists doubts.", "r²SCAN": 4.0}, {"member": "12 in the cell, or 10.0 per nm²: H₃O from atom 79, with 0 bonds to the rest", "note": "Its own record lists doubts.", "r²SCAN": 6.0, "PBEsol": 5.85, "RPBE": 5.16}]}, {"quantity": "the frozen removal energy, in eV", "methods_and_checks": ["In VASP, on few k-points. The energy to take the kicked atoms far away with every atom frozen, theirs and the slab's, as single points on the r²SCAN structure. The slab and the free atoms are each neutral, and each the lowest that a few starting spins led to. The other methods start from r²SCAN's electronic states, and only rVV10 has long-range dispersion. Nothing relaxes, so it's more than a desorption energy. It can't be measured."], "members": [{"member": "none: O from atom 71, with 2 bonds to Hf", "r²SCAN": 9.57, "r²SCAN+rVV10": 9.62, "PBEsol": 9.9, "RPBE": 9.02, "HSE06": 9.27}, {"member": "1 in the cell, or 0.8 per nm²: OH from atom 90, with 2 bonds to Hf", "r²SCAN": 6.54, "r²SCAN+rVV10": 6.64, "PBEsol": 6.78, "RPBE": 5.97, "HSE06": 6.41}, {"member": "6 in the cell, or 5.0 per nm²: H₂O from atom 90, with 1 bond to Hf", "note": "Its own record lists doubts.", "r²SCAN": 1.56, "r²SCAN+rVV10": 1.78, "PBEsol": 1.54, "RPBE": 0.69, "HSE06": 1.33}, {"member": "12 in the cell, or 10.0 per nm²: H₃O from atom 79, with 0 bonds to the rest", "note": "Its own record lists doubts.", "r²SCAN": 5.46, "r²SCAN+rVV10": 5.59, "PBEsol": 5.28, "RPBE": 4.71, "HSE06": 5.77}], "agreement": {"margin": 0.1, "all methods": {"on_each_member's_sign": {"agree": 4, "disagree": 0}, "on_each_pair's_order": {"agree": 6, "disagree": 0}}, "r²SCAN+rVV10 against r²SCAN": {"on_each_member's_sign": {"agree": 4, "disagree": 0}, "on_each_pair's_order": {"agree": 6, "disagree": 0}, "mean_difference": 0.125, "mean_absolute_difference_as_percent_of_the_mean_size": 2.2, "mean_absolute_difference_in_changes_between_members_as_percent_of_their_mean_size": 2.2}, "PBEsol against r²SCAN": {"on_each_member's_sign": {"agree": 4, "disagree": 0}, "on_each_pair's_order": {"agree": 6, "disagree": 0}, "mean_difference": 0.0925, "mean_absolute_difference_as_percent_of_the_mean_size": 3.3, "mean_absolute_difference_in_changes_between_members_as_percent_of_their_mean_size": 7.1}, "RPBE against r²SCAN": {"on_each_member's_sign": {"agree": 4, "disagree": 0}, "on_each_pair's_order": {"agree": 6, "disagree": 0}, "mean_difference": -0.685, "mean_absolute_difference_as_percent_of_the_mean_size": 11.8, "mean_absolute_difference_in_changes_between_members_as_percent_of_their_mean_size": 4.5}, "HSE06 against r²SCAN": {"on_each_member's_sign": {"agree": 4, "disagree": 0}, "on_each_pair's_order": {"agree": 6, "disagree": 0}, "mean_difference": -0.0875, "mean_absolute_difference_as_percent_of_the_mean_size": 4.2, "mean_absolute_difference_in_changes_between_members_as_percent_of_their_mean_size": 7.7}}}]}